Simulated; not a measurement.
{"formula": "La3MnWO6S3", "space_group": "P6_3/m", "property": "orbital make-up of the electronic states", "method": {"name": "r²SCAN, with Löwdin's projections of the states", "program": "our DFT code", "known_error": "In our tests on 61 crystals, our DFT code and VASP agreed within 0.05 eV on a centre and 1 point on a share nine times in ten, but another choice of orbitals often changes a share by 10 to 60% of itself, and typically moves a centre by 0.1 eV, or by 0.3 for an early metal's d and 0.7 for a metal's p."}, "notes": ["Our DFT code projects the states on free atoms' orbitals, made orthogonal by Löwdin's method, and our own script averages over energy, so counts and shares are approximate.", "A shell's centre is the mean energy of the middle 80% of its filled states, over all its element's atoms, and its marks are the means around their 10% and 90% points. Its count includes its share of the bonds, so a formally empty shell has one too.", "What a shell has below the lowest energy that is counted, as in the 2s bands of N, O and F, is left out, so its count can be short.", "Energies are from the valence-band top, and states are counted down to −12 eV. A shell may have gaps between its marks, so its centre is a mean and needn't be a level. Weight in a distant band can pull a mark far out, and the centre too.", "The shares of the highest filled and the lowest empty state are means over any states that are degenerate with them. Those within 0.3 eV can differ, since a flatter band nearby can outweigh that state.", "The rest of the states lies in shells that aren't named, such as most elements' outer s, or in no orbital, as between the atoms. Most metals' empty p shells aren't projected on, so their neighbours' counts and shares take in part of that weight.", "The d shell of La is wide enough to take in part of the neighbours' states, so its weight in the filled states can be too high.", "The f shell of La is empty in the free atom, so its count is mixed in from other states, and its weight in the filled states depends much on the projection.", "These states are calculated without spin–orbit coupling, which would split W 5d.", "The remaining notes are on the crystal's structure and ground state.", "r²SCAN can choose the wrong magnetic order, or give one to a crystal that really has none."], "caution": "The crystal's structure or ground state is in some doubt; see the notes after the results.", "structure": {"cell": {"a": 9.466, "c": 5.554}, "sites": [["La", "6h", 0.4081, 0.0888, 0.25], ["Mn", "2b", 0, 0, 0], ["W", "2c", "1/3", "2/3", 0.25], ["O", "12i", 0.1631, 0.5288, 0.0267], ["S", "6h", 0.0447, 0.8179, 0.25]], "relaxed_in": "r²SCAN", "starting_structure": "a calculated one from the Alexandria database"}, "values": {"filled_shells": {"La 5d": {"electrons_per_atom": 1.2, "centre_eV": -4.09, "lower_mark_eV": -6.2, "upper_mark_eV": -1.9}, "La 4f": {"electrons_per_atom": 0.2, "centre_eV": -3.08, "lower_mark_eV": -5.4, "upper_mark_eV": -1.5}, "Mn 3d": {"electrons_per_atom": 5.3, "centre_eV": -3.45, "lower_mark_eV": -5.0, "upper_mark_eV": -1.3}, "W 5d": {"electrons_per_atom": 3.0, "centre_eV": -6.1, "lower_mark_eV": -6.5, "upper_mark_eV": -4.8}, "O 2p": {"electrons_per_atom": 4.8, "centre_eV": -4.0, "lower_mark_eV": -6.2, "upper_mark_eV": -2.4}, "S 3p": {"electrons_per_atom": 4.7, "centre_eV": -2.93, "lower_mark_eV": -5.1, "upper_mark_eV": -1.1}}, "shares_within_0.3_eV_of_the_valence_band_top_percent": {"S 3p": 49, "Mn 3d": 34, "La 5d": 7, "O 2p": 3, "La 4f": 2, "W 5d": 1, "the rest": 4}, "shares_within_0.3_eV_of_the_conduction_band_bottom_percent": {"S 3p": 46, "Mn 3d": 37, "La 5d": 5, "O 2p": 3, "La 4f": 2, "W 5d": 1, "the rest": 6}, "shares_of_the_highest_filled_state_percent": {"S 3p": 49, "Mn 3d": 36, "O 2p": 5, "La 5d": 4, "La 4f": 2, "the rest": 4}, "shares_of_the_lowest_empty_state_percent": {"S 3p": 46, "Mn 3d": 35, "La 5d": 6, "O 2p": 3, "La 4f": 2, "W 5d": 1, "the rest": 7}}, "ground_state": {"method": "r²SCAN", "program": "our DFT code", "energy_above_hull_meV_per_atom": 0, "magnetic_order": "antiferromagnetic"}, "notes_on_the_results": {"notes": ["The remaining notes are on the crystal's structure and ground state.", "Without a U, the gap in r²SCAN of a compound with moments on an open d shell can be several times too narrow."]}, "run_times": {"this_property": ["Our DFT code, r²SCAN single point with density of states (56 atoms, 4×4×4 k-mesh, 252-point k-mesh for the density of states, spin-polarised): 24 min on 16 vCPUs (AMD EPYC)."]}}